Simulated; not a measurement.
{"formula": "Ba2SbO2Se2", "space_group": "I4/mmm", "property": "relaxed structure and formation energy", "method": {"name": "r²SCAN", "program": "dft", "known_error": "On compounds other than oxides and halides in our tests, it missed measured formation enthalpies by 0.06 eV per atom and volumes by 1.6% on average. Its competing phases and elements may have used any of our builds. Put on one zero, their energies agreed within 0.13 meV per atom in nine of ten, but about one magnetic run in fifty ended in another state."}, "notes": ["A learned potential took the relaxation's first steps, and DFT finished it. No distortion of lower symmetry was looked for, except any that an order of spins or orbitals brings, so the crystal may be unstable against one.", "The values with spin–orbit coupling rest on a further run, with no atom moved. All the others leave it out.", "The hull is built from a list of measured and predicted phases of these elements, in the same method. Most of those were relaxed by a learned potential and then loosely by DFT, which in a few left the potential's cell as it was.", "The states at the Fermi level are averaged over about 0.1 eV.", "Our list of phases has no other structure of this formula, so none was compared."], "values": {"formation_energy_eV_per_atom": -1.932, "energy_above_hull_meV_per_atom": 129, "cohesive_energy_eV_per_atom": 4.41, "band_gap_eV": 0.0, "states_at_fermi_level_per_eV_per_atom": 0.16, "unenhanced_sommerfeld_coefficient_mJ_per_K2_per_mol_of_atoms": 0.37, "density_g_per_cm3": 5.99, "volume_Å3_per_atom": 23.21, "magnetic_order": "none", "formation_energy_with_spin_orbit_eV_per_atom": -1.927, "band_gap_with_spin_orbit_eV": 0.0, "states_at_fermi_level_with_spin_orbit_per_eV_per_atom": 0.16, "dimensions_of_bonding": 3, "is_polar": false, "nearest_neighbours_Å": {"Sb–O": 2.23, "Sb–Se": 2.74, "Ba–O": 2.99}, "neighbours": {"Ba": "4 O at 2.99 Å and 5 Se (4 at 3.23 and 1 at 3.46 Å)", "Sb": "4 O at 2.23 Å and 2 Se at 2.74 Å [SbO₄Se₂ octahedron]", "O": "2 Sb at 2.23 Å (180° apart) and 4 Ba at 2.99 Å", "Se": "1 Sb at 2.74 Å and 5 Ba (4 at 3.23 and 1 at 3.46 Å)"}, "shortest_distances_of_other_pairs_Å": {"Ba–Sb": 3.73, "Ba–Ba": 4.0}, "lowest_mixture_of_other_formulas": [{"formula": "BaSe", "space_group": "Fm-3m", "share_of_atoms": 0.357, "formation_energy_eV_per_atom": -2.389, "structure_is_from": "the Materials Project"}, {"formula": "BaSb2O6", "space_group": "P-31m", "share_of_atoms": 0.321, "formation_energy_eV_per_atom": -2.075, "structure_is_from": "the Materials Project"}, {"formula": "Ba2Sb2O2Se3", "space_group": "C2/m", "share_of_atoms": 0.321, "formation_energy_eV_per_atom": -1.684, "structure_is_by_analogy": true}], "energy_above_that_mixture_meV_per_atom": 129}, "structure": {"cell": {"a": 4.45, "c": 16.411}, "sites": [["Ba", "4e", 0, 0, 0.3781], ["Sb", "2a", 0, 0, 0], ["O", "4c", 0, 0.5, 0], ["Se", "4e", 0, 0, 0.1671]], "relaxed_in": "r²SCAN", "before_relaxation": {"source": "a calculated one from the Alexandria database", "space_group": "I4/mmm", "cell": {"a": 4.488, "c": 16.635}, "sites": [["Ba", "4e", 0, 0, 0.3783], ["Sb", "2a", 0, 0, 0], ["O", "4c", 0, 0.5, 0], ["Se", "4e", 0, 0, 0.1665]]}}, "notes_on_the_results": {"notes": ["Through its 4 O and 5 Se, Ba shares faces with 5 Ba and 4 Sb, edges with 4 Ba, and corners with 8 Ba and 1 Sb. Through its 4 O and 2 Se, Sb shares faces with 8 Ba, and corners with 2 Ba and 4 Sb (Sb–O–Sb 180°).", "The formation energy is relative to bcc Ba, rhombohedral Sb, O₂ molecules and trigonal Se.", "No moments survive from a start with parallel spins."]}, "run_times": {"relaxation_and_ground_state": ["The learned potential PET-MAD, first guess at the structure, which DFT may not use (7 atoms): 11 s on 4 vCPUs (AMD EPYC).", "r²SCAN single point, 4 runs (7 atoms): from 9 s (243 k-points, light settings) to 14 s (512 k-points) on 4 vCPUs (Intel Xeon), summing to 45 s.", "r²SCAN relaxation (7 atoms, 243 k-points, 5 steps): 19 s on 4 vCPUs (Intel Xeon).", "r²SCAN single point with band energies (7 atoms, 400 k-points, bands at 157 k-points): 27 s on 4 vCPUs (Intel Xeon).", "r²SCAN single point with density of states (7 atoms, 147 k-points, 1,176-point k-mesh for the density of states): 26 s on 4 vCPUs (Intel Xeon).", "r²SCAN+SOC single point with density of states (7 atoms, 147 k-points, 1,176-point k-mesh for the density of states): 21 s on 16 vCPUs (Intel Xeon).", "Together these used 14 vCPU-minutes."]}}